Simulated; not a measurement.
{"formula": "Cu3Au", "space_group": "Pm-3m", "property": "relaxed structure and ground state", "method": {"name": "PBE", "program": "dft", "in_general": "The crystal is relaxed with density functional theory in a plane-wave PAW code, using PBE, a GGA functional, with spin. DFT starts from a learned potential's guess (PET-MAD or PET-OMat) where that lies near the starting structure, and from the starting structure too where the guess goes far. A few collinear magnetic orders are tried wherever a moment survives, and the relaxation keeps the starting symmetry unless such an order lowers it. All this is at 0 K, for perfectly ordered crystals, without zero-point energy, spin–orbit coupling, a Hubbard U or long-range dispersion forces."}, "structure": {"cell": {"a": 3.78}, "sites": [["Cu", "3c", 0, 0.5, 0.5], ["Au", "1a", 0, 0, 0]], "relaxed_in": "PBE", "starting_structure": "a measured one from the Crystallography Open Database", "before_relaxation": {"space_group": "Pm-3m", "cell": {"a": 3.74}, "sites": [["Cu", "3c", 0, 0.5, 0.5], ["Au", "1a", 0, 0, 0]]}}, "values": {"volume_Å3_per_atom": 13.5, "density_g_per_cm3": 11.92, "formation_energy_eV_per_atom": -0.04, "band_gap_eV": 0.0, "magnetic_order": "none"}, "measured": ["Measured at an unlisted temperature: a = 3.740 Å (Crystal Structures, page 89, 1973; COD 9013496). The relaxed volume is 3.2% larger."], "notes_on_the_results": {"notes": ["Relaxed Cu₃Au: space group Pm-3m, 4 atoms in the primitive cell, 13.50 Å³ per atom, 11.92 g/cm³", "Neighbours: Cu has 8 Cu at 2.67 Å and 4 Au at 2.67 Å [cuboctahedron]. Au has 12 Cu at 2.67 Å [cuboctahedron]. The shortest Au–Au distance is 3.78 Å.", "Formation energy: −0.040 eV per atom, from fcc Cu (space group Fm-3m) and fcc Au (space group Fm-3m).", "Magnetism: no moments. No lower state came from starting with parallel spins.", "Band gap (PBE): none, so it is a metal. The density of states at the Fermi level, averaged over about 0.1 eV, is 0.28 per eV per atom."]}, "run_times": {"this_calculation": ["PBE single point, 4 runs (4 atoms): from 1 s (9×9×9 k-mesh, light settings) to 4 s (9×9×9 k-mesh, spin-polarised, light settings) on 4 vCPUs (AMD EPYC), summing to 10 s.", "PBE relaxation, 2 runs (4 atoms): 4 s (686 k-points, 5 steps) and 13 s (4,000 k-points, 3 steps) on 4 vCPUs (AMD EPYC).", "PBE single point with band energies (4 atoms, 864 k-points, bands at 140 k-points): 3 s on 4 vCPUs (AMD EPYC).", "Together these used 2.0 vCPU-minutes."]}}